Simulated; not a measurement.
{"formula": "NaRu(CO3)2", "space_group": "R-3", "property": "magnetic ordering temperature, exchange couplings and magnons", "method": {"name": "r²SCAN fit to collinear orders' energies, with a classical Monte Carlo", "program": "The DFT code and UppASD 6.0.2", "known_error": "On insulators in our tests, it came within a quarter of the measured ordering temperature for 8 of 17, and was mostly too high."}, "notes": ["These values belong to the calculated collinear order, which may well not be the real one, and another order would have others.", "The couplings are from the energies of collinear orders, with the relaxed crystal held. 18 runs were made, in cells of up to 40 atoms. The k-meshes have 48 to 98 points.", "The model leaves out anisotropy, which can hold a collinear order against a small gain.", "The Curie–Weiss temperature is much rougher than an ordering temperature, and can have the wrong sign where couplings compete.", "A coupling's neighbours are the number of such pairs that an atom of its first site has, on average.", "With the same couplings, quantum spins S would have mean-field and Curie–Weiss temperatures (S + 1)/S times as large as these classical ones.", "The remaining notes are on the crystal's structure and ground state.", "r²SCAN can choose the wrong magnetic order, or give one to a crystal that really has none."], "caution": "Some of these results are doubtful; see the notes after them.", "values": {"neel_temperature_K": null, "mean_field_temperature_K": null, "curie_weiss_temperature_K": -30, "model_keeps_the_order": false, "magnon_bandwidth_meV": null, "mean_spins_with_what_they_induce_μB": {"Ru": 1.0}, "chief_couplings": [{"pair": "Ru–Ru", "distance_Å": 4.75, "neighbours": 6, "spins": "67% opposed", "J_meV": -1.27}, {"pair": "Ru–Ru", "distance_Å": 8.23, "neighbours": 6, "spins": "67% opposed", "J_meV": -0.02}]}, "structure": {"cell": {"a": 4.751, "c": 15.96}, "sites": [["Na", "3a", 0, 0, 0], ["Ru", "3b", 0, 0, 0.5], ["C", "6c", 0, 0, 0.2379], ["O", "18f", 0.0157, 0.2781, 0.2391]], "relaxed_in": "r²SCAN", "starting_structure": "a calculated one from the Alexandria database"}, "ground_state": {"method": "r²SCAN", "program": "dft", "energy_above_hull_meV_per_atom": 1, "magnetic_order": "antiferromagnetic"}, "notes_on_the_results": {"notes": ["They are fitted to E = −Σ J e·e over pairs of unit vectors, so a positive J favours parallel spins. There are 6 couplings, out to 9.0 Å, which take in those of longer bonds. Of the couplings, 4 are too small to tell from none, and taken as none. The fit misses the energies by 0.02 meV per spin, where those energies span 5.2 meV per spin.", "All of one atom's couplings add up to: Ru +2.59 meV. In such a sum each counts as positive where it favours this order. In the model, parallel spins lie 5.2 meV per spin above this order, with the structure held.", "Cooled in UppASD, the model ends in a spiral or canted state, 0.55 meV per spin below this order. That gain is 29.7% of the cooled state's energy. In that state the Ru–Ru pairs at 4.75 Å that are parallel in this order have a mean cosine of −0.50, and the Ru–Ru pairs at 4.75 Å that are opposed in this order have a mean cosine of −0.50.", "In a classical Monte Carlo (UppASD) the cooled state orders at 4.2 K, against 14 K in mean field. Since that state isn't the collinear order that was calculated, neither of its temperatures is given as a value. In one direction its order has next to no stiffness, since its layers or chains are hardly coupled or since couplings cancel, and a lone layer or chain of such spins never quite orders. So the Monte Carlo's figure is only an estimate: the temperature at which the order spreads across the finite sample that was simulated, or across one of its layers. Whether and where the real crystal orders would depend on its anisotropy and on quantum fluctuations, which are left out.", "The remaining notes are on the crystal's structure and ground state.", "Without a U, the gap in r²SCAN of a compound with moments on an open d shell can be several times too narrow.", "The ground state leaves out spin–orbit coupling, which is strong on Ru, and can change or remove the moments, and with them the order and any gap."]}, "run_times": {"this_property": ["r²SCAN single point, 18 runs (spin-polarised): from 4 s (20 atoms, 98 k-points) to 33 s (40 atoms, 60 k-points) on 16 vCPUs, summing to 3.7 min.", "UppASD, classical Heisenberg Monte Carlo temperature scan with the model's ground state (2 spins and 12 couplings per cell, supercells of some thousands of spins): 51 s on 16 vCPUs (AMD EPYC).", "Together these used 73 vCPU-minutes."]}}